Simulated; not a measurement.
{"formula": "CaIn2Bi5", "space_group": "I4/mmm", "property": "relaxed structure and formation energy", "method": {"name": "r²SCAN+rVV10", "program": "our DFT code"}, "notes": ["A learned potential took the relaxation's first steps, and DFT finished it. No distortion of lower symmetry was looked for, except any that an order of spins or orbitals brings, so the crystal may be unstable against one.", "The values with spin–orbit coupling rest on a further run, with no atom moved. All the others leave it out. In our tests on six compounds, our DFT code and VASP differed by 0.01 eV per atom on average in the coupling's effect on the formation energy.", "The hull is built from a list of measured and predicted phases of these elements, in the same method. Most of those were relaxed by a learned potential and then loosely by DFT, which in a few left the potential's cell as it was.", "Without spin–orbit coupling, which lowers free atoms of Tl, Pb, Bi and Po, the cohesive energy is too high.", "A label such as Bi1 counts that element's sites, in the structure's order.", "The formation energy is relative to fcc Ca, fcc In and rhombohedral Bi.", "Our list of phases has no other structure of this formula, so none was compared."], "values": {"formation_energy_eV_per_atom": -0.151, "energy_above_hull_meV_per_atom": 119, "cohesive_energy_eV_per_atom": 2.68, "band_gap_eV": 0.0, "states_at_fermi_level_per_eV_per_atom": null, "unenhanced_sommerfeld_coefficient_mJ_per_K2_per_mol_of_atoms": null, "density_g_per_cm3": 9.25, "volume_Å3_per_atom": 29.49, "magnetic_order": "none", "formation_energy_with_spin_orbit_eV_per_atom": -0.164, "band_gap_with_spin_orbit_eV": 0.0, "states_at_fermi_level_with_spin_orbit_per_eV_per_atom": null, "dimensions_of_bonding": 3, "is_polar": false, "nearest_neighbours_Å": {"Bi–Bi": 3.39, "Ca–Bi": 3.39, "In–Bi": 3.39}, "neighbours": {"Ca": "10 Bi (8 at 3.39 and 2 at 3.48 Å)", "In": "8 Bi at 3.39 Å and 2 In at 3.48 Å", "Bi1": "8 Bi at 3.39 Å and 2 Ca at 3.48 Å", "Bi2": "2 Ca at 3.39 Å, 4 Bi (2 at 3.39 and 2 at 3.48 Å) and 4 In at 3.39 Å"}, "lowest_mixture_of_other_formulas": [{"formula": "InBi", "space_group": "F-43m", "share_of_atoms": 0.4, "formation_energy_eV_per_atom": -0.04, "structure_is_from": "the Materials Project"}, {"formula": "Ca5In2Bi6", "space_group": "Pbam", "share_of_atoms": 0.325, "formation_energy_eV_per_atom": -0.781, "structure_is_by_analogy": true}, {"formula": "Bi", "share_of_atoms": 0.275}], "energy_above_that_mixture_meV_per_atom": 119}, "structure": {"cell": {"a": 8.232, "c": 6.964}, "sites": [["Ca", "2a", 0, 0, 0], ["In", "4c", 0, 0.5, 0], ["Bi", "2b", 0, 0, 0.5], ["Bi", "8f", 0.25, 0.25, 0.25]], "relaxed_in": "r²SCAN+rVV10", "before_relaxation": {"source": "a calculated one from the Alexandria database", "space_group": "I4/mmm", "cell": {"a": 8.38, "c": 6.994}, "sites": [["Ca", "2a", 0, 0, 0], ["In", "4c", 0, 0.5, 0], ["Bi", "2b", 0, 0, 0.5], ["Bi", "8f", 0.25, 0.25, 0.25]]}}, "notes_on_the_results": {"notes": ["The InBi in the mixture lies 13 meV per atom below a measured form, which is in space group P4/nmm (COD 9008957).", "No lower state came from starting with parallel or opposed spins.", "No value is given for the states at the Fermi level or the Sommerfeld coefficient, since the k-mesh may be too coarse for them."], "on_the_method": {"known_error": "On compounds with a large volume per atom in our tests, it missed measured formation enthalpies by 0.06 eV per atom and volumes by 1.7% on average. Its competing phases and elements may have used any of our builds. Put on one zero, their energies agreed within 0.13 meV per atom in nine of ten, but about one magnetic run in fifty ended in another state."}}, "run_times": {"relaxation_and_ground_state": ["The learned potential PET-MAD, first guess at the structure, which DFT may not use (8 atoms): 10 s on 4 vCPUs (Intel Xeon).", "Our DFT code, r²SCAN+rVV10 single point, 5 runs (8 atoms): from 8 s (144 k-points, light settings) to 24 s (144 k-points, spin-polarised, light settings) on 4 vCPUs (AMD EPYC), summing to 75 s.", "Our DFT code, r²SCAN+rVV10 single point, 4 runs (spin-polarised, light settings): from 8 s (8 atoms, 144 k-points) to 14 s (16 atoms, 72 k-points) on 16 vCPUs (AMD EPYC), summing to 44 s.", "Our DFT code, r²SCAN+rVV10 relaxation, 2 runs (8 atoms): 10 s (192 k-points, 6 steps) and 12 s (360 k-points, 5 steps) on 16 vCPUs (AMD EPYC).", "Our DFT code, r²SCAN+rVV10 single point with band energies (8 atoms, 192 k-points, bands at 94 k-points): 8 s on 16 vCPUs (AMD EPYC).", "Our DFT code, r²SCAN+rVV10 single point with density of states (8 atoms, 5×5×5 k-mesh, 10×10×10 k-mesh for the density of states): 10 s on 16 vCPUs (AMD EPYC).", "Our DFT code, r²SCAN+rVV10+SOC single point with density of states (8 atoms, 5×5×5 k-mesh, 10×10×10 k-mesh for the density of states): 23 s on 16 vCPUs (AMD EPYC).", "Together these used 34 vCPU-minutes."]}}